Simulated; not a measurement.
{"material": "amorphous Ge₁₆Se₈₄", "nominal_atomic_percent": {"Ge": 16.0, "Se": 84.0}, "how_its_cells_were_made": "A learned potential (a NEP) cooled 6 melts of about 100 atoms (starting temperature 1200 K) at 0.7 K/ps, under 0.3 GPa, and another, PET-MAD, annealed them. VASP, in r²SCAN+rVV10 without spin, then relaxed each glass's atoms and volume at 0 K. The melts were cooled under a load, which was chosen to bring six trial glasses near their measured densities. So fast a quench leaves more disorder than a real glass has, and the composition may really crystallise or unmix.", "cell": "Number 1 of 6. One cell's values scatter about the glass's.", "atoms_in_the_cell": {"Ge": 16, "Se": 84}, "structure": {"method": "A learned potential's quench, last relaxed in r²SCAN+rVV10 by our DFT code.", "cubic_cell_side_angstrom": 14.495, "positions_angstrom": {"Ge": [[1.09, 8.92, 8.86], [5.87, 6.23, 3.37], [3.74, 2.58, 11.97], [4.17, 7.46, 8.28], [4.16, 0.5, 6.76], [10.85, 13.13, 11.52], [7.71, 8.76, 1.73], [9.0, 1.12, 13.49], [0.61, 3.65, 12.81], [12.19, 10.42, 9.59], [6.73, 13.47, 6.32], [1.25, 2.59, 6.1], [10.9, 8.81, 0.14], [12.61, 7.68, 7.42], [7.63, 11.69, 3.59], [12.55, 9.47, 2.69]], "Se": [[7.72, 6.39, 1.94], [13.79, 12.25, 4.39], [5.56, 9.8, 1.79], [5.81, 0.79, 5.07], [9.19, 14.2, 10.2], [9.48, 1.81, 11.24], [4.41, 4.83, 12.27], [12.15, 10.75, 0.72], [4.93, 2.91, 1.75], [11.26, 5.61, 12.94], [0.04, 8.92, 6.76], [13.98, 4.67, 2.22], [12.6, 14.29, 4.18], [7.89, 3.58, 6.42], [9.52, 6.96, 5.73], [1.05, 12.55, 1.0], [4.04, 7.45, 2.43], [10.89, 9.21, 8.04], [8.93, 9.69, 3.54], [13.69, 0.65, 13.29], [2.41, 13.46, 6.18], [9.1, 13.6, 6.3], [6.4, 0.93, 1.7], [7.05, 11.42, 11.47], [4.97, 5.84, 6.73], [5.65, 7.52, 10.14], [10.22, 13.56, 13.79], [2.11, 6.79, 9.26], [1.45, 5.04, 3.62], [12.88, 2.79, 12.68], [1.61, 9.97, 3.75], [2.61, 10.98, 1.89], [1.67, 2.78, 10.87], [11.75, 14.21, 2.01], [13.06, 13.6, 10.73], [1.81, 1.98, 3.86], [9.21, 2.6, 2.55], [12.84, 3.1, 3.56], [11.94, 7.83, 12.73], [5.24, 3.98, 3.82], [6.84, 10.82, 9.21], [3.89, 9.5, 7.1], [3.2, 2.53, 7.51], [5.53, 13.81, 8.33], [0.42, 11.59, 13.49], [13.73, 0.77, 1.11], [6.45, 4.44, 13.48], [9.5, 5.36, 11.41], [13.84, 1.42, 6.92], [6.61, 12.01, 1.51], [8.65, 9.33, 14.13], [1.52, 6.69, 0.29], [11.86, 6.57, 5.47], [0.91, 6.03, 12.65], [7.99, 2.54, 8.47], [8.95, 13.65, 3.95], [0.78, 4.95, 5.83], [6.67, 0.68, 13.89], [12.05, 10.65, 4.69], [7.5, 8.56, 9.14], [11.77, 4.21, 8.55], [6.21, 3.47, 9.75], [9.56, 3.09, 0.22], [6.23, 7.39, 5.43], [10.67, 4.06, 3.61], [14.04, 9.27, 10.62], [3.93, 12.69, 12.96], [7.75, 6.21, 12.76], [10.64, 10.77, 11.38], [8.82, 5.58, 7.44], [0.13, 8.34, 2.92], [1.9, 12.61, 11.86], [12.72, 12.53, 8.65], [5.31, 1.43, 10.67], [2.13, 14.07, 3.96], [11.27, 7.52, 2.1], [3.27, 1.37, 13.96], [3.91, 6.14, 0.43], [13.3, 2.48, 8.95], [1.69, 2.92, 0.35], [6.13, 11.39, 5.39], [2.8, 10.56, 8.9], [12.87, 6.17, 9.28], [5.14, 10.68, 12.57]]}}, "density": {"method": "The volume that VASP's r²SCAN+rVV10 gave after the learned potential's quench.", "known_error": "It was about 4% under the measured density in 32 chalcogenide glasses and films.", "g_per_cm3": 4.25}, "thermal_conductivity": {"method": "Calculated by the harmonic theory of Allen and Feldman, in r²SCAN+rVV10 without spin, by our plane-wave PAW DFT code. That relaxed the cell's atoms again at its volume, to 0.003 eV/Å, and found its force constants by perturbation theory, at 300 eV and Γ. They were interpolated to 4×4×4 wavevectors, with the long-ranged forces of the Born charges. A mode's diffusivity sums its couplings to the others by the heat flux, and we gave that sum's delta function a Gaussian's standard deviation of 0.36 meV, which is four spacings of the lower half of the modes. The modes have Bose–Einstein statistics, and the structure is frozen at every temperature. Anharmonicity, the long free paths of sound waves, any electrons' heat and a film's interfaces are left out.", "known_error": "It usually reads low, and it failed its check on changes. For about 35 chalcogenide glasses and films at room temperature, it gave a median of about 0.75 of the measured value, and 0.6 to 1.15 for eight in ten. Most bulk selenides read about 0.7, as did Ge₂Sb₂Te₅, the best-measured film, while one laboratory's films and two Te-rich glasses mostly read high. It followed the changes among bulk Ge–Ga–Se glasses, but among like tellurides it did worse than assuming none. Other temperatures are unchecked, and many such glasses soften or crystallise below 600 K.", "at_300_k_w_per_m_k": 0.131, "along_x_y_and_z_at_300_k_w_per_m_k": [0.149, 0.129, 0.115], "by_temperature_w_per_m_k": {"100 K": 0.12, "150 K": 0.126, "200 K": 0.129, "250 K": 0.13, "300 K": 0.131, "400 K": 0.132, "500 K": 0.132, "600 K": 0.132}}, "dielectric_response": {"method": "Perturbation theory in r²SCAN+rVV10 by our DFT code, on one shifted k-point, with the ions' part from the harmonic modes at Γ. One soft mode can dominate that part in a cell.", "known_error": "These weren't checked against measurements, and defect levels in a quenched cell's gap can inflate them. In 99 chalcogenide cells the electronic constant was a median 6% above that of a method in VASP, and the static one 9%. In this cell, the program warned that the k-points may be too few for this response.", "electronic_dielectric_constant": 7.0, "static_dielectric_constant": 9.07, "mean_born_charges_e": {"Ge": 2.34, "Se": -0.45}}, "run_times": ["r²SCAN+rVV10 relaxation, perturbation theory with a field and Allen–Feldman sums in our DFT code (100 atoms): 820 s on 16 vCPUs (AMD EPYC)."]}